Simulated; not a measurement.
{"formula": "CoNi2Pd", "space_group": "P4/mmm", "property": "relaxed structure and formation energy", "method": {"name": "r²SCAN", "program": "dft", "known_error": "On magnetic metals in our tests, it missed measured formation enthalpies by 0.08 eV per atom and volumes by 2% on average."}, "notes": ["A learned potential took the relaxation's first steps, and DFT finished it. No distortion of lower symmetry was looked for, except any that an order of spins or orbitals brings, so the crystal may be unstable against one.", "The hull is built from a list of measured and predicted phases of these elements, in the same method. Most of those were relaxed by a learned potential and then loosely by DFT, which in a few left the potential's cell as it was.", "In our tests the cohesive energies of 22 transition metals missed by 0.4 eV per atom on average, and a compound carries its elements' errors in proportion.", "The states at the Fermi level are averaged over about 0.1 eV.", "Our list of phases has no other structure of this formula, so none was compared.", "r²SCAN puts the magnetic metals Cr, Fe and Co too low in energy beside many of their compounds, so one that has been made can seem unstable, most of all where that element is among its competing phases. In our tests, the formation energies of CoSb, Co₂P, Zr₂Co, HfCo₂, FeGe, FeSi and Cr₃Si lay about 0.1 to 0.2 eV per atom above measured ones, but those of Pt's alloys with Cr or Fe (CrPt₃, FePt, FePt₃ and Fe₃Pt) lay about as far below.", "r²SCAN can give a metal moments that are too large, or that the real one lacks, and can choose the wrong order."], "structure": {"cell": {"a": 2.586, "c": 7.031}, "sites": [["Co", "1a", 0, 0, 0], ["Ni", "2h", 0.5, 0.5, 0.2291], ["Pd", "1b", 0, 0, 0.5]], "relaxed_in": "r²SCAN", "before_relaxation": {"source": "a calculated one from the Alexandria database", "space_group": "P4/mmm", "cell": {"a": 2.597, "c": 7.187}, "sites": [["Co", "1a", 0, 0, 0], ["Ni", "2h", 0.5, 0.5, 0.2293], ["Pd", "1b", 0, 0, 0.5]]}}, "values": {"formation_energy_eV_per_atom": 0.034, "energy_above_hull_meV_per_atom": 51, "cohesive_energy_eV_per_atom": 4.5, "band_gap_eV": 0.0, "states_at_fermi_level_per_eV_per_atom": 0.89, "unenhanced_sommerfeld_coefficient_mJ_per_K2_per_mol_of_atoms": 2.09, "density_g_per_cm3": 9.98, "volume_Å3_per_atom": 11.76, "magnetic_order": "ferromagnetic", "kind_of_order_is_decided_in_this_method": true, "net_moment_μB_per_formula_unit": 3.65, "dimensions_of_bonding": 3, "is_polar": false, "nearest_neighbours_Å": {"Co–Ni": 2.44, "Pd–Pd": 2.59}, "neighbours": {"Co": "8 Ni at 2.44 Å and 4 Co at 2.59 Å [cuboctahedron]", "Ni": "4 Co at 2.44 Å, 4 Ni at 2.59 Å and 4 Pd at 2.64 Å [cuboctahedron]", "Pd": "4 Pd at 2.59 Å and 8 Ni at 2.64 Å [cuboctahedron]"}, "shortest_distances_of_other_pairs_Å": {"Co–Pd": 3.52}, "lowest_mixture_of_other_formulas": [{"formula": "CoNi8", "space_group": "I4/mmm", "share_of_atoms": 0.473, "formation_energy_eV_per_atom": -0.007, "structure_is_from": "Alexandria"}, {"formula": "Co2NiPd6", "space_group": "Fmmm", "share_of_atoms": 0.375, "formation_energy_eV_per_atom": -0.027, "structure_is_by_analogy": true}, {"formula": "Co3Ni", "space_group": "P6_3/mmc", "share_of_atoms": 0.152, "formation_energy_eV_per_atom": -0.021, "structure_is_from": "the Materials Project"}], "energy_above_that_mixture_meV_per_atom": 51}, "notes_on_the_results": {"notes": ["The formation energy is relative to ferromagnetic fcc Co (lower in r²SCAN than its usual form), ferromagnetic fcc Ni and fcc Pd (ferromagnetic in r²SCAN, unlike the real metal; the moments lower it by about 10 meV per atom)."]}, "run_times": {"relaxation_and_ground_state": ["The learned potential PET-OMat, first guess at the structure, which DFT may not use (4 atoms): 11 s on 4 vCPUs (AMD EPYC).", "r²SCAN single point, 15 runs: from 6 s (4 atoms, 968 k-points, light settings) to 2.0 min (8 atoms, 512 k-points, spin-polarised, light settings) on 4 vCPUs (AMD EPYC), summing to 12 min.", "r²SCAN single point, 4 runs (spin-polarised): from 12 s (8 atoms, 512 k-points, light settings) to 29 s (8 atoms, 486 k-points, light settings) on 16 vCPUs (AMD EPYC), summing to 83 s.", "r²SCAN relaxation (4 atoms, 768 k-points, spin-polarised, 7 steps): 1.9 min on 4 vCPUs (AMD EPYC).", "r²SCAN relaxation, 3 runs (spin-polarised): from 46 s (4 atoms, 4,536 k-points, 5 steps) to 66 s (4 atoms, 4,704 k-points, 6 steps) on 16 vCPUs (AMD EPYC), summing to 2.7 min.", "r²SCAN single point with band energies (4 atoms, 4,704 k-points, bands at 403 k-points, spin-polarised): 29 s on 16 vCPUs (AMD EPYC).", "Together these used 2.1 vCPU-hours."]}}